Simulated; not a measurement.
{"formula": "Ga3Bi2", "space_group": "R-3c", "property": "electric field gradients and quadrupole couplings", "method": {"name": "r²SCAN+rVV10", "program": "dft", "known_error": "In our tests on 74 crystals, 83 quadrupole couplings of various elements lay typically 10% from the measured ones, and within 25% four times in five, though small ones can be far off."}, "notes": ["The gradients are for atoms at rest. Vzz is the tensor's principal value of largest size. A coupling is the size of eQVzz/h, for the isotope's tabulated quadrupole moment Q (Stone, IAEA, INDC(NDS)-0833, 2021, and for Bi arXiv:2503.19488). The gradients are calculated with harder PAW data than usual, which can change the gradients at elements other than Bi by about a tenth.", "Spin–orbit coupling is left out, which can move the gradients at and beside Bi. In our tests it moved some heavy elements' by next to nothing, and Bi's in Bi₂Se₃ by over half."], "caution": "Some of these results are doubtful; see the notes after them.", "structure": {"cell": {"a": 7.306, "c": 17.172}, "sites": [["Ga", "18e", 0.2252, 0, 0.25], ["Bi", "12c", 0, 0, 0.1006]], "relaxed_in": "r²SCAN+rVV10", "starting_structure": "a calculated one from the Alexandria database"}, "values": {"sites": {"Ga": {"Vzz_1e21_V_per_m2": 3.42, "asymmetry": 0.63, "isotope": "69Ga", "quadrupole_coupling_size_MHz": 14.1, "highest_NQR_line_MHz": 7.52}, "Bi": {"Vzz_1e21_V_per_m2": 24.8, "asymmetry": 0.0, "Vzz_axis": "along c", "isotope": "209Bi", "quadrupole_coupling_size_MHz": 253, "highest_NQR_line_MHz": 42.2}}}, "ground_state": {"method": "r²SCAN+rVV10", "program": "dft", "energy_above_hull_meV_per_atom": 178, "magnetic_order": "none"}, "notes_on_the_results": {"notes": ["By Löwdin's projections, Bi's p orbital along the axis of Vzz holds 0.95 electrons, and the two across it 1.04 each on average. These counts move charge from anions to cations, so they compare only between sites with like neighbours, and to about 0.03 electron. In our tests an imbalance of under 0.2 electron followed the gradient poorly.", "At Ga, a coarser mesh of k-points may change the gradient by up to a quarter, or by 0.04 × 10²¹ V/m² where it is small."]}, "run_times": {"this_property": ["r²SCAN+rVV10 single point with electric field gradients, 2 runs (10 atoms, 800 eV cutoff): 31 s (9×9×9 k-mesh) and 78 s (12×12×12 k-mesh) on 16 vCPUs (Intel Xeon).", "r²SCAN+rVV10 single point (10 atoms, 7×7×7 k-mesh): 44 s on 4 vCPUs (Intel Xeon).", "Together these used 32 vCPU-minutes."]}}